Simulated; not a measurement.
{"property": "adsorption energy", "adsorbate": "RuO4", "adsorbate_name": "ruthenium tetroxide", "adsorbate_formula": "O4Ru", "surface": "bare monoclinic HfO₂(-111)", "series": ["Adsorption of compounds of Ru on bare monoclinic HfO₂(-111), changing the ligands", "Adsorption of RuO4 on bare oxides, changing the oxide", "Adsorption of RuO4 on monoclinic HfO₂(-111), changing how the surface is ended"], "definition": "The energy of the slab with one adsorbate, less those of the relaxed clean slab and the free adsorbate, so that a negative one means binding. It has no zero-point, thermal or spin–orbit term.", "method": "Plane-wave PAW DFT, with a dipole correction and Gaussian smearing of 0.01 eV, extrapolated to none. r²SCAN+rVV10 relaxed the slabs at a cutoff of 570 eV with the Γ point. rev-vdW-DF2, RPBE-D3 and HSE06-D3 are self-consistent single points on those structures, at 510 eV. D3 is the dftd3 library's, with zero damping for RPBE and Becke–Johnson damping for HSE06. The free adsorbate is in a box, at Γ. The DFT code's cutoffs are the middle of a smooth edge, and its single points have its search for lower electronic states. The slab's runs have no spin, and that with the adsorbate was tested for a magnetic state. This state may have a partly filled band, so it and the clean slab also had single points with a Γ-centred 3×3 mesh. Those move its energy in r²SCAN+rVV10 only by 0.00 eV, and the first mesh's values are kept.", "slab": "The slab was cut from the bulk crystal, with 3 trilayers, of which the lowest is held. Its back is bare and relaxed. Its cell has 72 O and 36 Hf, and one adsorbate on one side, which is 0.76 per nm².", "search": "The learned potential PET-MAD with D3 and another learned potential proposed poses from 208 starts and 48 further moves. DFT took a few steps in 10 trials, and went on to relax 4. The search was for the whole molecule, and didn't look for its reactions, whose products may lie much lower. Starts were put in contact, so a barrier may lie between the gas and a structure here.", "known_errors": "Against 25 measured energies of small molecules on bare MgO, TiO₂ and ZnO, r²SCAN+rVV10 passed our check. It missed them by 0.12 eV on average (20% of their mean), always binding too strongly, and changes between like cases by 0.08 eV (23%). The other methods' errors in the energies were 9% in rev-vdW-DF2, 17% in RPBE-D3, 24% in HSE06-D3 and 19% in ωB97M-V. None of those adsorbates had Ru, so this case counts as unchecked. In 76 adsorptions of molecules on silicon and, less often, its oxide and nitride, mostly weak ones, the mean differences from our values corrected to CCSD(T) were 8% (0.05 eV) for r²SCAN+rVV10, 10% for rev-vdW-DF2, 12% for ωB97M-V, 15% for RPBE-D3 and 17% for HSE06-D3. In 70 random cases, two searches that were at least as thorough as this one differed by over 0.05 eV in five (by up to 1.2 eV, or about 50%), and in a sixth only one of them found a minimum with the molecule whole. So a lower structure is missed in a few per cent or more. In 25 cases, 1.3 to 2 times the area moved the energy by 0.02 eV on average (1%), and 0.19 at most. In 27 cases on nine crystalline faces, a slab half as thick again moved it by 0.01 eV on average (1%) and 0.08 at most, but on rutile TiO₂(110) the thickness moved it by up to 0.3 eV (12%).", "doubts": ["Some of these results are doubtful; see the notes after them."], "adsorption_energy_eV": {"r²SCAN+rVV10": -1.41, "rev-vdW-DF2": -1.04, "RPBE-D3": -0.59, "HSE06-D3": -1.08}, "agreement": "The 4 functionals agree on the sign. They span 0.82 eV, or 58% of r²SCAN+rVV10's value.", "log10_of_the_desorption_rate_per_s": {"about": "Only an estimate, which takes the binding energy for the barrier. Its prefactor of 1e16 per second is assumed, and could be off by two or three powers of ten. Each 0.1 eV of error in the energy is about another, and r²SCAN+rVV10 mostly binds too strongly, so the true rate is probably higher, and may lie outside the range. A reaction may come first.", "150 °C": {"r²SCAN+rVV10": -1, "range_over_the_functionals": [-1, 9]}, "300 °C": {"r²SCAN+rVV10": 4, "range_over_the_functionals": [4, 11]}}, "in_r²SCAN+rVV10": {"geometry": {"about": "A bond here is a distance within 0.4 Å of the sum of two covalent radii, or 0.3 Å with H.", "binding": "3 of its O are each bonded to 1 Hf of the surface; its Ru is bonded to 1 O of the surface.", "bonds_to_the_surface": {"adsorbate O (which had bonds to 1 Ru) to surface Hf (which had bonds to 6 O)": {"ang": [2.31, 2.42, 2.43], "bond_index_ICOBI": [0.3, 0.22, 0.22]}, "adsorbate Ru (which had bonds to 4 O) to surface O (which had bonds to 3 Hf)": {"ang": [2.21], "bond_index_ICOBI": [0.25]}}, "height_of_its_lowest_O_over_the_outermost_O_ang": 0.87, "its_most_changed_bonds_free_and_adsorbed_ang": {"Ru–O": [[1.682, 1.734], [1.682, 1.724], [1.682, 1.715], [1.682, 1.684]]}, "largest_move_in_the_slab_but_for_H_ang": {"O": 0.19}, "shortest_distance_to_its_periodic_images_ang": 9.49}, "parts_of_the_energy_eV": {"straining_the_slab": 0.24, "straining_the_adsorbate": 0.48, "joining_the_two_in_those_shapes": -2.13}, "rVV10's_term_within_the_whole_eV": -0.43, "bader_charges_e": {"net_on_the_adsorbate's_atoms": -0.26, "at_its_closest_bonds_before_and_after": {"adsorbate O (which had bonds to 1 Ru)": [-0.61, -0.76], "surface Hf (which had bonds to 6 O)": [2.69, 2.71], "adsorbate Ru (which had bonds to 4 O)": [2.42, 2.44], "surface O (which had bonds to 3 Hf)": [-1.39, -1.33]}}, "dipole_of_the_free_adsorbate_debye": 0.0, "shift_of_the_vacuum_level_on_adsorption_eV": -0.05, "vibrations": {"about": "Harmonic and unscaled. The slab is fixed but for atoms bonded to the adsorbate (unless 6.5 or more times as heavy as their partner), so some modes are partly the slab's. The zero-point change is with all of it fixed. The adsorbed list has only modes with over 12% of their kinetic energy on the adsorbate, so it may lack the Ru–O stretching against the surface, in which mostly the slab's lighter atom moves. Modes against the surface are rough, and those under 100 cm⁻¹ aren't listed.", "free_per_cm": [987, 986, 986, 966, 363, 363, 363, 336, 336], "adsorbed_per_cm": [957, 875, 855, 825, 523, 513, 481, 355, 352, 347, 289, 285, 168, 129, 108], "change_of_zero_point_energy_on_adsorption_eV": 0.02}, "other_relaxed_structures": [{"binding": "2 of its O are each bonded to 1 Hf of the surface; its Ru is bonded to 1 O of the surface.", "closest_bonds": ["adsorbate O (which had bonds to 1 Ru) to surface Hf (which had bonds to 6 O), 2.26 Å", "adsorbate O (which had bonds to 1 Ru) to surface Hf (which had bonds to 6 O), 2.31 Å"], "energy_from_the_same_zero_eV": -1.31}, {"binding": "3 of its O are each bonded to 1 Hf of the surface.", "closest_bonds": ["adsorbate O (which had bonds to 1 Ru) to surface Hf (which had bonds to 6 O), 2.33 Å", "adsorbate O (which had bonds to 1 Ru) to surface Hf (which had bonds to 6 O), 2.35 Å"], "energy_from_the_same_zero_eV": -1.28}], "structure": {"about": "In Å, from the slab's nearest atom, with z along the outward normal.", "cell_ang": [[11.87, 0.0, 0.0], [-4.945, 11.033, 0.0], [0.0, 0.0, 26.0]], "adsorbate": ["Ru -0.40 -0.07 2.17", "O -1.99 0.06 1.51", "O 0.47 -1.53 1.87", "O 0.47 1.40 2.03", "O -0.70 -0.18 3.83"], "nearest_atoms_of_the_slab": ["O 0.00 0.00 0.00", "Hf -1.99 0.41 -0.78", "Hf 1.15 1.93 -0.23", "Hf 0.53 -2.12 -0.48", "O 2.69 1.02 0.63", "O -3.94 -0.15 -0.48", "O -0.69 -3.66 0.19", "O -0.02 3.79 0.18", "O -3.11 2.18 -0.48", "O 2.54 -1.50 -0.49", "O -1.52 -1.60 -1.27", "O -3.62 -2.64 0.64", "O 1.75 -3.84 -0.31", "O 2.41 3.57 -0.30", "O -0.76 1.97 -1.48"]}}, "orbital_levels_from_the_vacuum_eV": {"about": "A thin slab's edges differ from a thick crystal's, and may be those of either face. An empty level within 1.2 eV of the vacuum is left out.", "r²SCAN+rVV10": {"clean_slab_over_the_whole_zone": {"highest_filled": -6.84, "lowest_empty": -2.36}, "free_adsorbate": {"highest_filled": -9.23, "lowest_empty": -5.73}, "clean_slab_on_the_mesh": {"highest_filled": -6.86, "lowest_empty": -2.3}, "with_the_adsorbate_on_the_mesh": {"highest_filled": -6.81, "lowest_empty": -6.64, "shares_of_those_on_the_adsorbate": [0.0, 0.92]}}, "HSE06": {"clean_slab_over_the_whole_zone": {"highest_filled": -7.52, "lowest_empty": -1.91}, "free_adsorbate": {"highest_filled": -10.05, "lowest_empty": -5.56}, "with_the_adsorbate_on_the_mesh": {"highest_filled": -7.38, "lowest_empty": -6.61, "shares_of_those_on_the_adsorbate": [0.0, 0.94]}}}, "notes_on_the_results": {"doubts": ["With the adsorbate the slab has little or no gap in r²SCAN+rVV10, so the energy may depend more than usual on the cell, the mesh and the functional."]}, "runs_below": "They are those on the slab with its adsorbate, and any that ran out of memory. The references' had like inputs, and are left out with their warnings. The first steps were stopped after six on purpose, which the DFT code can call a failure.", "run_times": ["relaxations with a learned potential, and not DFT (113 atoms): 11 s on one shared H100.", "search for poses with the learned potential PET-MAD-S 1.6.0 and D3 (113 atoms): 1,156 s on 16 vCPUs (AMD EPYC).", "r²SCAN+rVV10 first steps from several poses in the DFT code, 3 runs (113 atoms): 673 to 1,379 s each on 8 vCPUs (Intel Xeon).", "r²SCAN+rVV10 relaxation, 4 runs (113 atoms): 84 to 199 s each on 8 vCPUs (AMD EPYC).", "r²SCAN+rVV10 forces at displaced structures, for vibrations, in the DFT code (113 atoms): 1,587 s on 8 vCPUs (AMD EPYC).", "r²SCAN+rVV10 single point, 3 runs (113 atoms): 520 to 673 s each on 8 vCPUs (AMD EPYC).", "rev-vdW-DF2 and RPBE single points (113 atoms): 73 s on 8 vCPUs (AMD EPYC).", "HSE06 single point (113 atoms): 25 s on one H200.", "r²SCAN+rVV10 single point (113 atoms): 1,054 s on 16 vCPUs (Intel Xeon)."]}